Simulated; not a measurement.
{"formula": "CsNdNb2O7", "space_group": "P4/mmm", "property": "band gap", "method": {"name": "HSE06, without phonons or spin–orbit coupling", "program": "our DFT code", "known_error": "In our tests on 25 oxides of early transition metals to which it gave 2 to 4 eV, HSE06 missed the measured gap, mostly an edge of absorption, by 0.4 eV on average, and was usually too wide."}, "notes": ["Real 4f levels can lie within the gap, and absorb light below it.", "The remaining notes are on the crystal's structure and ground state.", "Nd is calculated as trivalent, with its 4f electrons held in the core, so their moment and levels are left out. Its PAW file is pslibrary's, regenerated with an added f projector that was set by agreement with VASP."], "values": {"band_gap_eV": 2.91, "gap_type": "indirect", "valence_top_at": "M", "conduction_bottom_at": "Γ", "least_direct_gap_eV": 3.26, "least_direct_gap_at": "Γ"}, "measured": ["Measured on CsNdNb2O7 (phase not stated): band gap 3.64 eV (powder)."], "structure": {"cell": {"a": 3.888, "c": 11.32}, "sites": [["Cs", "1a", 0, 0, 0], ["Nd", "1b", 0, 0, 0.5], ["Nb", "2h", 0.5, 0.5, 0.3025], ["O", "1d", 0.5, 0.5, 0.5], ["O", "2h", 0.5, 0.5, 0.1456], ["O", "4i", 0, 0.5, 0.3408]], "relaxed_in": "r²SCAN", "starting_structure": "a calculated one from the Open Quantum Materials Database"}, "ground_state": {"method": "r²SCAN", "program": "our DFT code", "energy_above_hull_meV_per_atom": 42, "band_gap_eV": 1.9, "magnetic_order_without_4f_moments": "none"}, "notes_on_the_results": {"notes": ["The remaining notes are on the crystal's structure and ground state.", "Another structure of this formula, a measured one (COD 1532290) in space group Pmc2_1, lies 29 meV per atom below the crystal."]}, "run_times": {"this_property": ["Our DFT code, HSE06 single point with band energies (11 atoms, 50 k-points, bands at 5 k-points): 56 s on 16 vCPUs (AMD EPYC)."]}}